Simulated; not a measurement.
{"title": "A matched pair for the selective deposition of Al₂O₃: Al(iBu)₃, with SiMe₃(NMe₂) as the inhibitor, on Cu(111) and on SiO₂", "precursor": "Al(iBu)₃ [triisobutylaluminium]", "inhibitor": "SiMe₃(NMe₂) [(dimethylamino)trimethylsilane]", "co-reactant": "H₂O [water]", "series": ["Selective deposition: Al(iBu)₃ [triisobutylaluminium], after SiMe₃(NMe₂) [(dimethylamino)trimethylsilane], on two surfaces. The first is each member in turn, and the second is amorphous SiO₂ with 4.1 OH per nm²", "Selective deposition: each precursor, after SiMe₃(NMe₂) [(dimethylamino)trimethylsilane], on two surfaces. The first is bare Cu(111), and the second is amorphous SiO₂ with 4.1 OH per nm²"], "method": "Plane-wave PAW DFT, on periodic slabs. Learned potentials quenched any glass and proposed the poses and paths, and r²SCAN+rVV10 refined the lowest, so it gives the structures, bond lengths and charges. The other functionals' energies are single points on those structures, with hybrids only where the slab has a gap. A lower pose or path may exist, and only a few sorts of first reaction were searched. On a layer those were up to three sorts at what is left of the surface, and one attack on the inhibitor.", "known_errors": "Such calculations failed our test of whether they predict a measured selectivity. A kinetic rule, which we fixed beforehand, turned their energies into a call of growth on one surface, on the other, or with no selectivity. It was right for 22 of 50 published cases (44%), where always saying “no selectivity” is right for 25. Of the 25 selective cases it got 6 and had 3 backwards, and it called 9 of the other 25 selective. Where all the functionals agreed it was right for 19 of 38. On 24 further cases it got 11, as does that same guess. This tests the slabs, the energies and that rule together, and says nothing of any one energy's accuracy. The simpler comparisons of rates that are given here weren't tested themselves, and neither they nor the methods' agreement should be read as a forecast of whether or where a film grows. Each surface is one small, ideal patch, which is taken to stay as it is. A rate is that of the most reactive site that was found, however scarce, so a face with few such sites can seem as reactive as one with many. Steps, grain boundaries, dirt, later reactions, the precursor's decomposition in the gas and the growth of nuclei are left out, so a ratio of first steps' rates isn't a film's selectivity. This method's transition states missed our check against measurements: r²SCAN+rVV10 put 18 of 19, mostly of small molecules on silicon and metals, lower against the gas than experiments do, and was off by 0.38 eV on average (76% of their mean size, or 3.7 decades in a rate at 250 °C), and rev-vdW-DF2 by 0.30 eV (59%). A second check judged r²SCAN+rVV10's mean errors by pass marks that we fixed beforehand. Its measurements are mostly of small molecules, and its desorptions mostly of weakly bound ones, near 200 K. The 55 free-energy barriers to desorption from metals were 22% off, mostly too high, which passes, but is no better than guessing one value for all (rev-vdW-DF2 was 30% off, mostly too low, and misses). Without Au and Ag r²SCAN+rVV10's error is 32%, which would miss. The 31 on bare oxides and graphite were 18% off, which passes (rev-vdW-DF2 was 29% off, and misses). The 20 prefactors of desorption were 1.5 decades off, mostly too high, which only just passes, but is no better than guessing one value for all. The 16 free-energy barriers to a first reaction on metals were 26% off, mostly too low, which misses (rev-vdW-DF2 was 26% off, mostly too low, and misses). The 14 free-energy barriers to a layer's decomposition on metals were 51% off, mostly too high, which misses, and is no better than guessing one value for all (rev-vdW-DF2 was 50% off, and misses). The worst was four times too high, in a perfect layer that left its fragments no free site, and 3 more layers gave no value. The 10 chances that a precursor reacts at a collision were 4.2 decades off, too high in 8, which misses, and is no better than guessing one value for all (rev-vdW-DF2 was 4.0 decades off, too high in 8, and misses). About half of those references are our estimates from the dose that saturates a face, whereas the calculation is for its best site. The 12 chances that H₂ or CH₄ reacts at a collision with a metal were 1.6 decades off, too high in 12, which passes (rev-vdW-DF2 was 1.0 decades off, too high in 10, and passes). The 43 full layers' densities were 27% off, which misses. On metals the outcome was right for 42 of 43 molecules that react on heating, and 18 of 27 that leave whole, which misses. Another 5 of its slowest cases hadn't ended. No rate was checked for a precursor of Mo, Ru or Hf, on a native oxide, or for any precursor on a layer. The SiO₂ slab isn't in its lowest form. The values here count from the slab as it was prepared, unless they say otherwise.", "definitions": "Energies are electronic ones, in eV, with no zero-point term. A binding energy, a top and a reaction energy count from the surface and the molecule apart, and are negative where they lie lower. A reaction's top is its highest saddle, or what stands in for one, and its products may lie higher still. Its barrier is that top above the whole molecule's bound state, as it's given. No barrier was searched between that state and the gas or a path's start, so the desorption barrier is taken as the binding's size. A reaction's values are those of the site where its path was followed, and its product may lie lower at another. A table of the fastest reaction's rates takes each method's own fastest at each temperature. But on a layer each reaction's way in from the gas was followed too, and gives the top where it's the harder step. A layer's loss counts from the intact layer, with any co-reactant apart. It's that of one of the better-held molecules, so a weaker one may go sooner, and the last ones later. A method that has no value for it is given r²SCAN+rVV10's in the fates. Those and the uptakes are a freshly dosed layer's, before any co-reactant. A star marks what is bound to the surface, and ·H a molecule or ligand that has taken up a hydrogen.", "rates": {"about": "Rates are by transition-state theory, from each named method's energies on r²SCAN+rVV10's structures, with a value for each temperature. The spread is the range of the methods' logarithms. rev-vdW-DF2 and optB88-vdW are close kin, so their agreement shows little. Gases are ideal, with their translation, rigid rotation, symmetry number and spin. Calculated vibrations are r²SCAN+rVV10's harmonic ones, of the whole molecule and of the surface's light atoms that it engages. A small imaginary one counts as real, and any under 50 cm⁻¹ is raised to that. Estimated vibrations come from a rule of ours, which turns a gas's rigid motions into soft vibrations and is fitted to calculated ones, so their prefactors are only typical ones. On 919 calculated states, most of them outside that fit, it misses the free energy's thermal part by 12% on average (about 13-fold in a rate at 280 °C), and by far more with bulky ligands, so it's shifted to match a like calculated state where there is one. For a bulky precursor that is bonded or reacting on an insulator's layer, that shift instead comes from fits of ours to how tightly its structure is held, made on about 4,000 calculated states. With each face left out in turn, they miss those states' thermal part by 5% on average (about threefold in a rate at 250 °C). They're less sure in the most crowded states, and at a top that is no saddle. Every site is taken to cover 0.2 nm², to match the calculated one, to ignore its neighbours and to trap each molecule that strikes it while it's empty. Desorption follows from that by detailed balance. “At once” marks a constant over kT/h, about 10¹³ s⁻¹, where this theory fails and no spread is given. A reaction's rate is how fast an unreacted site is converted for good, if that were its only reaction. A product can fall back until its by-product leaves, or until a further step uses it up, which is assumed to take a second. Only the time that a site spends unreacted is counted, so a rate can exceed that step's. A layer's group that leaves as a molecule counts as lost only once it's in the gas. An H atom that splits off an arriving molecule on a metal is assumed not to return. The rate includes the wait for a molecule, so it can't exceed the collisions, and methods that all reach that limit may still differ on the barrier. Tunnelling, other conformers and a weakly bound molecule's free gliding are left out, so the spread isn't the whole error. These are single steps on an ideal face, and not rates of growth.", "celsius": [150, 250, 350], "pressures_Pa": {"precursor": 10, "inhibitor": 100, "co-reactant": 100}}, "surfaces": {"Cu(111)": {"is": "bare Cu(111)", "work_function_eV": {"r²SCAN+rVV10": 4.94}}, "SiO₂": {"is": "amorphous SiO₂ with 4.1 OH per nm²", "note": "This is one patch of 1.5 nm² of one glass, whose sites differ from each other and from other patches'. It has strained small rings, and hollows about 5 Å deep.", "slab's_band_edges_from_the_vacuum_eV": {"r²SCAN+rVV10": {"highest_filled": -8.15, "lowest_empty": -1.93}, "HSE06-D3(BJ)": {"highest_filled": -9.09, "lowest_empty": -1.75}}}}, "precursor_on_the_clean_surfaces": {"Cu(111)": {"cell": "1.48 nm², 108 atoms before the gas, 3×3 k-points and 510 eV", "whole_molecule": {"held_by": "3 bonds between its Al and the face's Cu", "shortest_distances_Å": {"its Al to the face's Cu": 2.73}, "its_most_stretched_bond": "Al–C, by 3%", "bader_charge_of_the_bound_molecule_e": 0.01, "binding_energy_eV": {"r²SCAN+rVV10": -1.83, "rev-vdW-DF2": -1.35, "optB88-vdW": -1.56, "spread": "0.48 eV (26%)"}, "vibrations": "calculated", "desorption": {"log10_prefactor_per_second_at_250_C": 18.6, "log10_rate_constant_per_second": {"r²SCAN+rVV10": [-3.7, 0.6, 3.5], "rev-vdW-DF2": [2.1, 5.3, 7.4], "optB88-vdW": [-0.4, 3.2, 5.7], "spread": [5.8, 4.7, 3.9]}}}, "fastest_reaction_by_r²SCAN+rVV10_at_250_C": {"equation": "Al(iBu)₃ → AlC₈H₁₈* + C₄H₈* + H*, in which further bonds part too", "doubts": ["Some of these results are doubtful; see the notes after them."], "sort": "scission of one of its C–H bonds", "lengths_at_its_top_Å": {"C–H, parting": 1.76}, "bader_charge_of_the_gas's_atoms_at_its_end_e": 0.2, "barrier_eV": {"r²SCAN+rVV10": 0.9, "rev-vdW-DF2": 0.9, "optB88-vdW": 0.95, "spread": "0.05 eV (6%)"}, "top_eV": {"rev-vdW-DF2": -0.46, "optB88-vdW": -0.61}, "vibrations": "calculated", "log10_prefactor_per_second_at_250_C": 12.4, "notes_on_the_results": {"doubts": ["By r²SCAN+rVV10 at 250 °C its H could return within a second, so its rate holds only if that H is carried off.", "Another proposed path, which might be lower, came to nothing in DFT.", "Bonds other than its own changed too, and the energies include that.", "Its reaction energy is that of a lower form of the product, to which no way was calculated."]}}, "log10_rate_of_the_fastest_reaction_per_site_per_second": {"r²SCAN+rVV10": [3.0, 4.1, 4.2], "rev-vdW-DF2": [3.1, 3.7, 2.9], "optB88-vdW": [2.5, 4.0, 3.9], "spread": [0.6, 0.4, 1.3]}, "other_reactions": [{"equation": "Al(iBu)₃ → Al(iBu)₂* + iBu*", "notes_on_the_results": {"doubts": ["At 250 °C its product mostly falls back."]}}]}, "SiO₂": {"cell": "1.45 nm², 101 atoms before the gas, 1×1 k-points and 540 eV", "whole_molecule": {"held_by": "1 bond between its Al and the face's O", "shortest_distances_Å": {"its Al to the face's O": 1.99}, "bader_charge_of_the_bound_molecule_e": 0.05, "binding_energy_eV": {"r²SCAN+rVV10": -1.5, "rev-vdW-DF2": -1.31, "optB88-vdW": -1.67, "HSE06-D3(BJ)": -1.55, "ωB97M-V": -1.51, "spread": "0.36 eV (24%)"}, "vibrations": "calculated", "desorption": {"log10_prefactor_per_second_at_250_C": 19.5, "log10_rate_constant_per_second": {"r²SCAN+rVV10": [2.7, 5.9, 8.1], "rev-vdW-DF2": [4.9, 7.7, 9.6], "optB88-vdW": [0.6, 4.2, 6.7], "HSE06-D3(BJ)": [2.0, 5.4, 7.6], "ωB97M-V": [2.5, 5.8, 7.9], "spread": [4.3, 3.5, 2.9]}}}, "fastest_reaction_by_r²SCAN+rVV10_at_250_C": {"equation": "O–H* + Al(iBu)₃ → O–Al(iBu)₂* + isobutane", "sort": "exchange of its iBu with the face's O–H", "lengths_at_its_top_Å": {"O–H, parting": 1.12, "Al–C, parting": 2.11, "H–C, forming": 1.51, "Al–O, forming": 1.93}, "barrier_eV": {"r²SCAN+rVV10": 0.38, "rev-vdW-DF2": 0.38, "optB88-vdW": 0.44, "HSE06-D3(BJ)": 0.45, "ωB97M-V": 0.57, "spread": "0.19 eV (50%)"}, "top_eV": {"r²SCAN+rVV10": -1.11, "optB88-vdW": -1.23, "HSE06-D3(BJ)": -1.1, "ωB97M-V": -0.94}, "reaction_energy_with_the_by_product_in_the_gas_eV": {"r²SCAN+rVV10": -2.65, "rev-vdW-DF2": -2.52, "optB88-vdW": -2.78, "HSE06-D3(BJ)": -2.7, "ωB97M-V": -2.64, "spread": "0.26 eV (10%)"}, "the_same_with_the_product_settled_to_a_lower_form_which_the_rates_do_not_use_eV": {"r²SCAN+rVV10": -2.78, "rev-vdW-DF2": -2.63, "optB88-vdW": -2.92, "HSE06-D3(BJ)": -2.82, "ωB97M-V": -2.76, "spread": "0.29 eV (10%)"}, "desorption_barrier_of_the_by_product_eV": {"r²SCAN+rVV10": 0.32, "rev-vdW-DF2": 0.31, "optB88-vdW": 0.43, "HSE06-D3(BJ)": 0.36, "ωB97M-V": 0.34, "spread": "0.12 eV (38%)"}, "vibrations": "calculated", "log10_prefactor_per_second_at_250_C": 11.7}, "log10_rate_of_the_fastest_reaction_per_site_per_second": {"r²SCAN+rVV10": [4.3, 4.2, 4.2], "rev-vdW-DF2": [4.3, 4.2, 3.8], "optB88-vdW": [4.3, 4.2, 4.2], "HSE06-D3(BJ)": [4.3, 4.2, 4.2], "ωB97M-V": [4.3, 4.2, 3.9], "spread": [0.0, 0.0, 0.4]}, "other_reactions": [{"equation": "Al(iBu)₃ → AlC₈H₁₈* + C₄H₉*", "doubts": ["Some of these results are doubtful; see the notes after them."], "notes_on_the_results": {"doubts": ["Its reaction energy is that of a lower form of the product, to which no way was calculated."]}}]}}, "inhibitor_on_the_clean_surfaces": {"Cu(111)": {"cell": "0.88 nm², 64 atoms before the gas, 4×4 k-points and 510 eV", "whole_molecule": {"held_by": "no bond or hydrogen bond, going by distances", "shortest_distances_Å": {"its N to the face's Cu": 2.36}, "its_most_stretched_bond": "Si–N, by 4%", "bader_charge_of_the_bound_molecule_e": 0.0, "binding_energy_eV": {"rev-vdW-DF2": -0.66, "optB88-vdW": -0.81}, "vibrations": "calculated", "desorption": {"log10_prefactor_per_second_at_250_C": 18.0, "log10_rate_constant_per_second": {"r²SCAN+rVV10": [7.8, 9.7, 11.0], "rev-vdW-DF2": [11.0, 12.4, "at once"], "optB88-vdW": [9.2, 10.9, 12.0], "spread": [3.2, 2.7, null]}}}, "fastest_reaction_by_r²SCAN+rVV10_at_250_C": {"equation": "SiMe₃(NMe₂) → C₅H₁₄NSi* + H*, by C–H scission", "doubts": ["Some of these results are doubtful; see the notes after them."], "sort": "scission of one of its C–H bonds", "lengths_at_its_top_Å": {"C–H, parting": 2.1}, "bader_charge_of_the_gas's_atoms_at_its_end_e": -0.26, "barrier_eV": {"r²SCAN+rVV10": 0.96, "rev-vdW-DF2": 0.87, "optB88-vdW": 0.94, "spread": "0.09 eV (9%)"}, "top_eV": {"r²SCAN+rVV10": 0.03, "rev-vdW-DF2": 0.21, "optB88-vdW": 0.13, "spread": "0.18 eV"}, "reaction_energy_eV": {"r²SCAN+rVV10": -0.37, "rev-vdW-DF2": -0.09, "optB88-vdW": -0.17, "spread": "0.28 eV (76%)"}, "vibrations": "calculated", "log10_prefactor_per_second_at_250_C": 13.2, "notes_on_the_results": {"doubts": ["By r²SCAN+rVV10 at 250 °C its H could return within a second, so its rate holds only if that H is carried off."]}}, "log10_rate_of_the_fastest_reaction_per_site_per_second": {"r²SCAN+rVV10": [0.8, 0.7, 0.7], "rev-vdW-DF2": [-1.3, -1.0, -0.8], "optB88-vdW": [-0.3, -0.2, -0.1], "spread": [2.1, 1.7, 1.5]}, "other_reactions": [{"equation": "SiMe₃(NMe₂) → SiMe₃* + NMe₂*", "r²SCAN+rVV10": {"reaction_energy_eV": -0.45}}]}, "SiO₂": {"cell": "1.45 nm², 101 atoms before the gas, 1×1 k-points and 540 eV", "whole_molecule": {"held_by": "1 hydrogen bond between its N and the face's H", "shortest_distances_Å": {"its N to the face's H": 1.61}, "its_most_stretched_bond": "Si–N, by 3%", "bader_charge_of_the_bound_molecule_e": 0.12, "binding_energy_eV": {"r²SCAN+rVV10": -1.08, "rev-vdW-DF2": -1.06, "optB88-vdW": -1.3, "HSE06-D3(BJ)": -1.18, "ωB97M-V": -1.06, "spread": "0.24 eV (22%)"}, "vibrations": "calculated", "desorption": {"log10_prefactor_per_second_at_250_C": 18.4, "log10_rate_constant_per_second": {"r²SCAN+rVV10": [6.5, 8.8, 10.3], "rev-vdW-DF2": [6.8, 9.0, 10.5], "optB88-vdW": [4.0, 6.7, 8.6], "HSE06-D3(BJ)": [5.4, 7.9, 9.6], "ωB97M-V": [6.9, 9.1, 10.6], "spread": [2.9, 2.4, 2.0]}}}, "fastest_reaction_by_r²SCAN+rVV10_at_250_C": {"equation": "O–H* + SiMe₃(NMe₂) → O–SiMe₃* + HNMe₂", "doubts": ["Some of these results are doubtful; see the notes after them."], "sort": "exchange of its NMe₂ with the face's O–H", "lengths_at_its_top_Å": {"O–H, parting": 2.16, "H–N, forming": 1.02, "Si–O, forming": 1.93}, "barrier_eV": {"r²SCAN+rVV10": 0.45, "rev-vdW-DF2": 0.48, "optB88-vdW": 0.43, "HSE06-D3(BJ)": 0.54, "ωB97M-V": 0.38, "spread": "0.16 eV (36%)"}, "top_eV": {"r²SCAN+rVV10": -0.64, "rev-vdW-DF2": -0.59, "optB88-vdW": -0.87, "HSE06-D3(BJ)": -0.64, "ωB97M-V": -0.68, "spread": "0.28 eV (44%)"}, "reaction_energy_with_the_by_product_in_the_gas_eV": {"r²SCAN+rVV10": -0.99, "rev-vdW-DF2": -0.92, "optB88-vdW": -1.02, "HSE06-D3(BJ)": -1.01, "ωB97M-V": -1.0, "spread": "0.10 eV (10%)"}, "desorption_barrier_of_the_by_product_eV": {"r²SCAN+rVV10": 0.51, "rev-vdW-DF2": 0.47, "optB88-vdW": 0.66, "HSE06-D3(BJ)": 0.54, "ωB97M-V": 0.54, "spread": "0.19 eV (37%)"}, "vibrations": "calculated", "log10_prefactor_per_second_at_250_C": 12.1, "notes_on_the_results": {"doubts": ["An approximate top stands in for its transition state, so its rate is rough.", "Its top is a saddle that a separate search of ours found, and wasn't converged again here."]}}, "log10_rate_of_the_fastest_reaction_per_site_per_second": {"r²SCAN+rVV10": [4.4, 3.3, 2.6], "rev-vdW-DF2": [3.8, 2.8, 2.2], "optB88-vdW": [5.2, 5.1, 4.4], "HSE06-D3(BJ)": [4.1, 3.3, 2.6], "ωB97M-V": [4.8, 3.7, 2.9], "spread": [1.4, 2.3, 2.2]}}}, "inhibitor_layers": {"Cu(111)": {"form": "a layer of SiC₅H₁₄N from SiMe₃(NMe₂), held by C–Cu bonds (SiMe₃(NMe₂) → SiC₅H₁₄N* + ½ H₂)", "height_Å": 6.2, "bonds_to_the_face": {"C–Cu": {"for_each_molecule": 1.5, "mean_Å": 2.17}, "N–Cu": {"for_each_molecule": 0.2, "mean_Å": 2.19}}, "share_of_the_face_hidden_from_above": 0.98, "widest_opening_from_above_Å": 0.5, "widest_opening_with_one_missing_Å": 5.2, "energy_of_adding_the_first_eV": {"r²SCAN+rVV10": -0.1, "rev-vdW-DF2": 0.21, "optB88-vdW": 0.15, "spread": "0.31 eV (310%)"}, "notes_on_the_results": {"doubts": ["By r²SCAN+rVV10 this form wouldn't be taken up in 100 s at 100 Pa and then stay for a second, between 100 and 300 °C, so the layer may not form.", "At 200 °C, with the inhibitor at 100 Pa and what it gives off at 0.1 Pa, this layer's free energy is about 2.2 eV a cell above that of the clean face, by r²SCAN+rVV10 and a lone molecule's thermal terms. So it would fill only with more of the inhibitor, or less of that gas."]}}, "SiO₂": {"form": "a layer of SiC₃H₉ from SiMe₃(NMe₂), held by Si–O bonds, in place of some of the face's H (SiMe₃(NMe₂) + H* → SiC₃H₉* + C₂H₇N)", "molecules_in_the_cell": 4, "molecules_per_nm2": 2.8, "height_Å": 3.1, "bonds_to_the_face": {"Si–O": {"for_each_molecule": 1.0, "mean_Å": 1.67}}, "share_of_the_face_hidden_from_above": 0.79, "widest_opening_from_above_Å": 3.2, "widest_opening_with_one_missing_Å": 5.1, "face's_protons_left_in_the_cell": {"O–H": 2}, "energy_of_adding_the_first_eV": {"r²SCAN+rVV10": -1.06, "rev-vdW-DF2": -0.97, "optB88-vdW": -1.11, "HSE06-D3(BJ)": -1.12, "ωB97M-V": -1.06, "spread": "0.15 eV (14%)"}, "loss_by_heat": {"equation": "C₃H₉OSi* + H* → C₃H₁₀OSi", "doubts": ["Some of these results are doubtful; see the notes after them."], "top_eV": {"r²SCAN+rVV10": 1.49, "rev-vdW-DF2": 1.39, "optB88-vdW": 1.46, "HSE06-D3(BJ)": 1.59, "ωB97M-V": 1.52, "spread": "0.20 eV (13%)"}, "reaction_energy_with_the_by_product_in_the_gas_eV": {"r²SCAN+rVV10": 2.16, "rev-vdW-DF2": 1.95, "optB88-vdW": 2.21, "HSE06-D3(BJ)": 2.31, "ωB97M-V": 2.17, "spread": "0.36 eV (17%)"}, "vibrations": "calculated and estimated", "log10_rate_per_molecule_per_second": {"r²SCAN+rVV10": [-5.6, -1.4, 1.1], "rev-vdW-DF2": [-3.7, -0.4, 1.9], "optB88-vdW": [-6.0, -1.5, 1.2], "HSE06-D3(BJ)": [-7.2, -2.5, 0.2], "ωB97M-V": [-5.7, -1.7, 0.8], "spread": [3.5, 2.1, 1.7]}, "notes_on_the_results": {"doubts": ["Its top has no imaginary vibration among the atoms that were moved, so it's very flat, or needs more of the face to move.", "A path with a saddle 0.28 eV lower was passed over, for its poorer product or its other stages.", "The step C₃H₉OSi* + H* → C₃H₁₀OSi uses up a cell's 2 remaining acidic H, so by itself it can take at most 2 of its 4 molecules, and only thins the layer.", "The layer is crowded, in that its weakest molecule gains 0.4 eV less than a lone one in r²SCAN+rVV10. Any one molecule's loss can relieve that, so a fast loss may only thin the layer."]}}, "loss_by_H₂O": {"equation": "C₃H₉Si* + H₂O → C₃H₁₀OSi + H*", "doubts": ["Some of these results are doubtful; see the notes after them."], "top_eV": {"rev-vdW-DF2": 1.15, "HSE06-D3(BJ)": 1.27, "ωB97M-V": 1.22}, "reaction_energy_with_the_by_product_in_the_gas_eV": {"rev-vdW-DF2": 0.29, "optB88-vdW": 0.51, "HSE06-D3(BJ)": 0.46, "ωB97M-V": 0.45}, "vibrations": "calculated", "log10_rate_per_molecule_per_second": {"rev-vdW-DF2": [-12.5, -9.8], "HSE06-D3(BJ)": [-14.0, -11.0, -9.0], "ωB97M-V": [-13.4, -10.5, -8.6]}, "notes_on_the_results": {"doubts": ["The layer is crowded, in that its weakest molecule gains 0.4 eV less than a lone one in r²SCAN+rVV10. Any one molecule's loss can relieve that, so a fast loss may only thin the layer."]}}}}, "precursor_on_a_full_layer": {"Cu(111)": "It wasn't calculated, since this layer isn't shown to stay at any of these temperatures, by any of the methods.", "SiO₂": {"note": "These take the layer as given, though r²SCAN+rVV10 doesn't show it to stay at 350 °C.", "cell": "1.45 nm², with 149 atoms in the slab and its layer, 1×1 k-points and a cutoff of 540 eV", "not_searched": ["The clean face's reaction Al(iBu)₃ → AlC₈H₁₈* + C₄H₉* wasn't searched here."], "whole_molecule": {"held_by": "no bond or hydrogen bond, going by distances", "shortest_distances_Å": {"its Al to an inhibitor's H": 2.33}, "height_of_its_Al_above_the_undisturbed_layer's_highest_heavy_atom_Å": 1.7, "bader_charge_of_the_bound_molecule_e": 0.01, "binding_energy_eV": {"r²SCAN+rVV10": -0.7, "rev-vdW-DF2": -0.66, "optB88-vdW": -1.01, "HSE06-D3(BJ)": -0.81, "ωB97M-V": -0.83, "spread": "0.35 eV (50%)"}, "vibrations": "estimated", "desorption": {"log10_rate_constant_per_second": {"r²SCAN+rVV10": [12.4, "at once", "at once"], "rev-vdW-DF2": [12.9, "at once", "at once"], "optB88-vdW": [8.8, 10.8, 12.2], "HSE06-D3(BJ)": [11.1, 12.7, "at once"], "ωB97M-V": [10.9, 12.6, "at once"], "spread": [4.1, null, null]}}}, "fastest_reaction_by_r²SCAN+rVV10_at_250_C": {"equation": "O–H* + Al(iBu)₃ → O–Al(iBu)₂* + isobutane", "sort": "exchange of its iBu with the face's O–H", "lengths_at_its_top_Å": {"O–H, parting": 1.17, "Al–C, parting": 2.09, "H–C, forming": 1.56, "Al–O, forming": 1.97}, "barrier_eV": {"r²SCAN+rVV10": 1.72, "rev-vdW-DF2": 1.92, "optB88-vdW": 1.8, "HSE06-D3(BJ)": 1.91, "ωB97M-V": 1.7, "spread": "0.22 eV (13%)"}, "top_eV": {"r²SCAN+rVV10": 1.02, "rev-vdW-DF2": 1.25, "optB88-vdW": 0.8, "HSE06-D3(BJ)": 1.1, "ωB97M-V": 0.87, "spread": "0.45 eV (44%)"}, "desorption_barrier_of_the_by_product_eV": {"r²SCAN+rVV10": 0.41, "rev-vdW-DF2": 0.41, "optB88-vdW": 0.58, "HSE06-D3(BJ)": 0.45, "ωB97M-V": 0.45, "spread": "0.17 eV (41%)"}, "vibrations": "estimated", "log10_prefactor_per_second_at_250_C": 10.3}, "log10_rate_of_the_fastest_reaction_per_site_per_second": {"r²SCAN+rVV10": [-17.2, -15.0, -13.4], "rev-vdW-DF2": [-20.1, -17.3, -15.3], "optB88-vdW": [-14.6, -12.8, -11.6], "HSE06-D3(BJ)": [-18.3, -15.8, -14.1], "ωB97M-V": [-15.5, -13.6, -12.2], "spread": [5.5, 4.5, 3.7]}}}, "precursor_on_a_layer_with_one_molecule_missing": {"Cu(111)": "It wasn't calculated, since this layer isn't shown to stay at any of these temperatures, by any of the methods.", "SiO₂": {"note": "These take the layer as given, though r²SCAN+rVV10 doesn't show it to stay at 350 °C.", "cell": "1.45 nm², with 137 atoms in the slab and its layer, 1×1 k-points and a cutoff of 540 eV", "not_searched": ["The clean face's reaction Al(iBu)₃ → AlC₈H₁₈* + C₄H₉* wasn't searched here."], "whole_molecule": {"held_by": "bonding of its Al to the face's O", "shortest_distances_Å": {"its Al to the face's O": 2.06}, "height_of_its_Al_above_the_undisturbed_layer's_highest_heavy_atom_Å": -0.1, "bader_charge_of_the_bound_molecule_e": 0.03, "binding_energy_eV": {"r²SCAN+rVV10": -1.08, "rev-vdW-DF2": -0.89, "optB88-vdW": -1.35, "HSE06-D3(BJ)": -1.11, "ωB97M-V": -1.23, "spread": "0.46 eV (43%)"}, "vibrations": "estimated", "desorption": {"log10_prefactor_per_second_at_250_C": 20.4, "log10_rate_constant_per_second": {"r²SCAN+rVV10": [8.9, 11.1, 12.6], "rev-vdW-DF2": [11.1, 12.9, "at once"], "optB88-vdW": [5.7, 8.5, 10.4], "HSE06-D3(BJ)": [8.5, 10.8, 12.4], "ωB97M-V": [7.2, 9.7, 11.4], "spread": [5.4, 4.4, null]}}}, "fastest_reaction_by_r²SCAN+rVV10_at_250_C": {"equation": "O–H* + Al(iBu)₃ → O–Al(iBu)₂* + isobutane", "sort": "exchange of its iBu with the face's O–H", "lengths_at_its_top_Å": {"O–H, parting": 1.1, "Al–C, parting": 2.11, "H–C, forming": 1.64, "Al–O, forming": 1.97}, "barrier_eV": {"r²SCAN+rVV10": 0.66, "rev-vdW-DF2": 0.68, "optB88-vdW": 0.7, "HSE06-D3(BJ)": 0.71, "ωB97M-V": 0.77, "spread": "0.11 eV (17%)"}, "top_eV": {"r²SCAN+rVV10": -0.42, "rev-vdW-DF2": -0.21, "optB88-vdW": -0.65, "HSE06-D3(BJ)": -0.4, "ωB97M-V": -0.46, "spread": "0.44 eV (105%)"}, "reaction_energy_with_the_by_product_in_the_gas_eV": {"r²SCAN+rVV10": -2.45, "rev-vdW-DF2": -2.2, "optB88-vdW": -2.53, "HSE06-D3(BJ)": -2.37, "ωB97M-V": -2.54, "spread": "0.34 eV (14%)"}, "desorption_barrier_of_the_by_product_eV": {"r²SCAN+rVV10": 0.39, "rev-vdW-DF2": 0.33, "optB88-vdW": 0.57, "HSE06-D3(BJ)": 0.41, "ωB97M-V": 0.49, "spread": "0.24 eV (62%)"}, "vibrations": "calculated and estimated", "log10_prefactor_per_second_at_250_C": 12.6}, "log10_rate_of_the_fastest_reaction_per_site_per_second": {"r²SCAN+rVV10": [0.9, 0.0, -0.6], "rev-vdW-DF2": [-1.6, -2.0, -2.3], "optB88-vdW": [3.6, 2.2, 1.3], "HSE06-D3(BJ)": [0.7, -0.2, -0.8], "ωB97M-V": [1.4, 0.4, -0.3], "spread": [5.2, 4.2, 3.6]}, "other_reactions": [{"equation": "O–[C₃H₉Si]* + Al(iBu)₃ → O–Al(iBu)₂* + [C₃H₉Si]iBu, where the inhibitor's group is in square brackets", "doubts": ["Some of these results are doubtful; see the notes after them."], "r²SCAN+rVV10": {"reaction_energy_with_the_by_product_in_the_gas_eV": -1.19}, "notes_on_the_results": {"doubts": ["Other bonds changed too, or an inhibitor was pushed up, and the energies include that."]}}]}}, "comparison": {"about": "These are calculated steps on ideal slabs, and no forecast of whether or where a film grows, even where the methods agree. A rule that we built on such steps called 22 of 50 published cases of selective deposition rightly (44%), where always saying “no selectivity” gets 25. What follows comes from the same states as the rates above. The precursor's uptake is how often an empty site gains it for at least a second. Where the bound molecule stays that long, every collision is assumed to count, less any that a calculated saddle before that state turns back. Otherwise it's the collisions times the chance of its likeliest reaction that leaves its central atom there. It has a range where a product can fall back or carry that atom off, or where the whole molecule, if it ignored its neighbours, would fill most sites but leaves within a second, as the further step that uses that state up takes a second or no time. Where r²SCAN+rVV10 has a by-product leave within that second, its calculated exit is the further step, and gives no range. By our own criterion the inhibitor stays where a lone molecule takes the layer's form within 100 s at 100 Pa, and then can't return to the gas within a second. A form that loses an H to a metal, or an acidic one to a bare metallic nitride's N or a metal's adsorbed O (whose hop to the metal is assumed), stays instead unless it's over 0.2 eV uphill in free energy, with that H adsorbed or gone as H₂ at 0.1 Pa, and always where we lack the H's energy. The layer is then taken to be complete, unless heat removes one of its molecules, or takes one over the top of a scission on a metal (other than a β hydrogen's), within a second, which may only thin it, and the precursor then has no rate. Nor has it where a form that wouldn't last crosses such a top, or loses one of two fragments other than H, sooner than it returns to the gas. Otherwise, where no form stays the surface is taken to be clean, though a few molecules may still break there, and where only another form does, whose layer wasn't calculated, the precursor has no rate. A layer is full by our own cut-off on what a further molecule gains, and a missing molecule's site is as it was before the inhibitor came. Further bonds, cross-links and reactions of a molecule's leftover ligands are left out, and only a few sorts of loss were searched. A form that has given off a by-product is assumed not to return, though on a hydroxylated oxide it might, by taking a neighbouring OH's proton.", "the_inhibitor's_fate": {"Cu(111)": {"r²SCAN+rVV10": ["doesn't stay", "doesn't stay", "doesn't stay"], "rev-vdW-DF2": ["doesn't stay", "doesn't stay", "doesn't stay"], "optB88-vdW": ["doesn't stay", "doesn't stay", "doesn't stay"]}, "SiO₂": {"r²SCAN+rVV10": ["stays", "stays", "is thinned by heat"], "rev-vdW-DF2": ["stays", "stays", "is thinned by heat"], "optB88-vdW": ["stays", "stays", "is thinned by heat"], "HSE06-D3(BJ)": ["stays", "stays", "is thinned by heat"], "ωB97M-V": ["stays", "stays", "is thinned by heat"]}}, "log10_of_the_precursor's_uptake_on_Cu(111)_over_that_on_SiO₂": {"without the inhibitor": {"r²SCAN+rVV10": [0.0, 0.0, 0.0], "rev-vdW-DF2": [0.0, -0.5, "-0.9 to 0.4"], "optB88-vdW": [0.0, 0.0, -0.3], "spread": [0.0, 0.5]}}, "at_250_C": {"the inhibitor": "By r²SCAN+rVV10, on Cu(111) the inhibitor doesn't stay, and on SiO₂ it stays. On SiO₂ the inhibitor's own barrier is rough, as its top is no saddle. On SiO₂ heat removes a better-held molecule of the layer in very roughly 10^1 s (C₃H₉OSi* + H* → C₃H₁₀OSi, +2.2 eV), but that uses up the acidic H, and so only thins it. What that leaves can differ from the calculated gap. On SiO₂ one more molecule would still lower the free energy, by about 0.5 eV. On SiO₂ our full layer is denser than most measured trimethylsilyl layers on silica, so a real one may block far less.", "without the inhibitor": "By r²SCAN+rVV10, on Cu(111) the precursor is taken up by reacting (Al(iBu)₃ → AlC₈H₁₈* + C₄H₈* + H*, in which further bonds part too), at about 10^4 s⁻¹. On Cu(111) that holds only if the H that it loses doesn't return. On SiO₂ the precursor is taken up by reacting (O–H* + Al(iBu)₃ → O–Al(iBu)₂* + isobutane), at about 10^4 s⁻¹. Its calculated uptake is within tenfold on the two by all 3 methods. It's over 1 s⁻¹ on both by all 3 methods."}}, "run_times": {"about": "Measured hours of all the calculations that this pair draws on, most of which other records share. A card is a GPU.", "programs": ["dft", "dft", "PET-MAD-S 1.6.0", "dft-python", "simple-dftd3 1.7"], "r²SCAN+rVV10": {"core_hours": 2166.25}, "rev-vdW-DF2": {"core_hours": 94.21}, "optB88-vdW": {"core_hours": 114.6}, "HSE06-D3(BJ)": {"core_hours": 50.07, "card_hours": 0.13}, "ωB97M-V": {"core_hours": 139.84, "card_hours": 0.24}, "searches, and other runs": {"core_hours": 599.46, "card_hours": 0.18}}}